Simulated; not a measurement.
{"title": "The residual resistivity of Al3Li (L12) with Al on sites of Li, 5.8 for each 100 of all its sites, which is 23% of its Li sites", "composition, at.%": {"Li": 19.2, "Al": 80.8}, "the perfect crystal": "Al3Li (L12), Pm-3m (221)", "series": ["The residual resistivity of Al3Li (L12) with Al on sites of Li", "The residual resistivity of Al3Li (L12) with defects, about 6 for each 100 of all the crystal's sites", "The residual resistivity of aluminides with Al on sites of the other element, about 6 for each 100 of all the crystal's sites"], "method": "The Kubo–Greenwood formula, summed by our own script on the levels and velocities of plane-wave PAW DFT in VASP 6.6.1, in r²SCAN, PBEsol and LDA, all on structures that PBEsol relaxed at 400 eV on 2×2×2 k-points. Each method has one self-consistent run on each cell, on 8 other inequivalent k-points, at 400 eV, with a Gaussian smearing of 0.1 eV and the PBE PAW datasets Li and Al. The runs have no spin, and no moments were tried. A periodic cell conducts perfectly by itself, so each one's conductivity, as a mean over directions, was summed with an added scattering rate η of 0.1 to 0.5 eV (a Lorentzian's half width), and fitted to 1/(ρ + aη) + cη. The result is the cells' mean ρ, and the extrapolation is our own. The atoms are at rest, so it leaves out phonons, as well as grain boundaries, surfaces, spin–orbit coupling and localisation beyond the cell.", "structures found by": "Three supercells of different shapes each had 52 Li and 156 Al sites. In each, 12 random Li atoms were replaced by Al. Each cell was shaken and relaxed on the learned potential PET-MAD, and PBEsol then relaxed its atoms and its cell. The disorder is frozen in, and wasn't annealed. We didn't calculate whether the crystal would hold so much, or would hold it in this form, so a real film may instead have other defects, clusters or a second phase.", "our tests": "We compared about 680 of our results with about 3 defects for each 100 sites, in PBEsol, with the dilute limit by another method and program, which they needn't match exactly. In hosts with ample carriers, about 530 defects with no spin gave a median of 0.99 times that limit, with four fifths between 0.78 and 1.22 times, and all between 0.3 and 2.5. Another 70 weak scatterers, whose limit is under 5 µΩ·cm, gave 0.8 to 2.3 times, and 34 that were run with spin 0.2 to 1.9. In semimetals and other hosts with few carriers, 46 gave 0.1 to 3.3 times. That leaves out the cases that we call unresolved and ten whose guests lay in another place, and no larger amount was compared. The functionals share these errors, so their spread is no bound on them.", "lab check": "This method narrowly passed its lab check on crystals. r²SCAN (or PBEsol, for three with moments) was off by a factor of 1.32 on average, where our limit for passing is 1.35, against the measured residual resistivities of 21 crystals with 2 to 26% of vacancies or solutes. It gave 0.6 to 1.3 times the measured value, but 3.5 times for one nitride whose perfect crystal is unstable. It put in the right order all ten pairs that differ only in amount, and whose measured values differ by over 20%. None had interstitials or exchanged atoms, and none was of NiAl, TiN, Ru, Mo, Rh or Ir.", "results": {"r²SCAN": {"the residual resistivity, in µΩ·cm": 8.4, "the same from each cell alone, µΩ·cm": [9.3, 8.1, 8.0], "the same from η of 0.2 to 0.6 eV, µΩ·cm": 9.6, "the same for the perfect crystal, which should give zero, µΩ·cm": 0.1, "states at the Fermi level, per eV and atom": 0.34, "the perfect crystal's states there": 0.32}, "PBEsol": {"the residual resistivity, in µΩ·cm": 8.2, "the same from each cell alone, µΩ·cm": [8.6, 8.2, 7.7], "the same from η of 0.2 to 0.6 eV, µΩ·cm": 9.4, "the same for the perfect crystal, which should give zero, µΩ·cm": 0.1, "states at the Fermi level, per eV and atom": 0.36, "the perfect crystal's states there": 0.33}, "LDA": {"the residual resistivity, in µΩ·cm": 8.2, "the same from each cell alone, µΩ·cm": [8.6, 8.2, 7.7], "the same from η of 0.2 to 0.6 eV, µΩ·cm": 9.5, "the same for the perfect crystal, which should give zero, µΩ·cm": 0.1, "states at the Fermi level, per eV and atom": 0.36, "the perfect crystal's states there": 0.32}}, "the methods' range, as % of their mean": 2, "the resistivity over the number of defects for each 100 of all the sites, µΩ·cm": {"r²SCAN": 1.5, "PBEsol": 1.4, "LDA": 1.4}, "each element's rough share of the states at the Fermi level within the atoms' spheres, in r²SCAN, %": {"Li": 10, "Al": 90}, "the relaxed cells, in PBEsol": {"density, g/cm³": 2.38, "the perfect crystal's density, g/cm³": 2.28, "swelling over the perfect crystal with as many sites, % by volume (unsure by 0.5 points or more)": 1.0, "the largest principal strain of any cell against the perfect crystal, at equal volumes, % (unsure by up to 2 points)": 0.4, "rms move of the atoms from their sites, Å": 0.01, "shortest and typical distance from an atom of the first element to the nearest of the second, Å": {"Li–Li": [3.96, 3.99], "Li–Al": [2.81, 2.82], "Al–Al": [2.81, 2.83]}}, "the first cell": {"vectors, Å": [[-0.005, -12.065, -8.041], [-0.002, -8.039, 12.055], [-16.004, -0.006, -0.001]], "atoms, Å": [["Li", -12.02, -16.07, -0.01], ["Li", -12.04, -16.08, 4.02], ["Li", -12.01, -12.08, -4.03], ["Li", -12.02, -12.08, 0.0], ["Li", -12.03, -12.08, 4.01], ["Li", -12.01, -12.07, 8.02], ["Li", -12.03, -8.05, -4.03], ["Li", -12.01, -8.05, 4.01], ["Li", -12.0, -4.02, 0.01], ["Li", -12.01, -4.01, 4.02], ["Li", -12.0, -12.08, -8.02], ["Li", -8.02, -12.08, -4.02], ["Li", -8.02, -12.07, -0.01], ["Li", -8.02, -12.05, 4.0], ["Li", -7.99, -8.06, -0.01], ["Li", -8.0, -8.06, 8.04], ["Li", -8.0, -4.0, 0.02], ["Li", -8.01, -4.02, 4.02], ["Li", -8.01, -0.03, 0.01], ["Li", -4.0, -16.1, -0.02], ["Li", -4.0, -12.05, -0.01], ["Li", -4.0, -12.05, 8.05], ["Li", -3.98, -8.04, -4.0], ["Li", -4.0, -8.04, -0.01], ["Li", -3.99, -8.04, 4.01], ["Li", -3.99, -8.05, 8.05], ["Li", -4.01, -4.03, 0.0], ["Li", -3.99, -4.03, 4.03], ["Li", -4.0, -0.01, 0.0], ["Li", -0.01, -16.07, -0.01], ["Li", -15.99, -16.09, 4.02], ["Li", -16.0, -12.06, -4.02], ["Li", -16.0, -12.08, -0.01], ["Li", -15.99, -12.07, 4.01], ["Li", -16.01, -12.09, 8.03], ["Li", -16.0, -8.05, -4.02], ["Li", -0.01, -8.05, 0.0], ["Li", -0.01, -8.04, 4.01], ["Li", -16.0, -4.03, 4.02], ["Li", -16.0, -12.07, -8.03], ["Al", -10.01, -14.08, 0.0], ["Al", -10.01, -16.09, 2.01], ["Al", -12.01, -14.08, 2.0], ["Al", -10.0, -14.07, 4.01], ["Al", -10.01, -16.08, 6.01], ["Al", -12.0, -14.08, 6.03], ["Al", -10.01, -10.05, -4.03], ["Al", -10.01, -12.06, -2.01], ["Al", -12.01, -10.06, -2.02], ["Al", -10.01, -10.05, -0.01], ["Al", -10.01, -12.06, 2.0], ["Al", -12.01, -10.06, 2.01], ["Al", -10.01, -10.06, 4.01], ["Al", -10.01, -12.06, 6.02], ["Al", -12.01, -10.06, 6.02], ["Al", -10.01, -10.06, 8.03], ["Al", -10.01, -4.03, -2.01], ["Al", -12.01, -10.06, 10.04], ["Al", -10.01, -14.08, 8.03], ["Al", -10.01, -8.04, -2.02], ["Al", -12.0, -6.03, -2.01], ["Al", -12.01, -8.05, 0.0], ["Al", -10.0, -6.04, -0.01], ["Al", -10.01, -8.05, 2.0], ["Al", -12.0, -6.03, 2.01], ["Al", -10.0, -6.04, 4.02], ["Al", -10.01, -8.05, 6.03], ["Al", -12.0, -6.03, 6.02], ["Al", -12.02, -8.05, 8.03], ["Al", -10.01, -6.04, 8.04], ["Al", -10.01, -8.04, 10.04], ["Al", -12.0, -18.09, 2.01], ["Al", -10.01, -2.02, 0.0], ["Al", -10.0, -4.03, 2.01], ["Al", -12.01, -2.02, 2.0], ["Al", -10.01, -14.08, -4.02], ["Al", -10.01, -16.09, -2.01], ["Al", -12.01, -14.08, -2.01], ["Al", -10.01, -18.1, 4.01], ["Al", -10.0, -12.06, -6.03], ["Al", -12.01, -10.06, -6.03], ["Al", -8.01, -16.08, 0.01], ["Al", -6.0, -14.08, 0.0], ["Al", -6.01, -16.09, 2.0], ["Al", -8.0, -14.07, 2.01], ["Al", -8.01, -16.09, 4.01], ["Al", -6.01, -14.06, 4.02], ["Al", -6.0, -16.08, 6.03], ["Al", -8.0, -14.06, 6.01], ["Al", -6.0, -10.05, -4.03], ["Al", -6.01, -12.06, -2.01], ["Al", -8.01, -10.05, -2.02], ["Al", -6.01, -10.06, -0.01], ["Al", -6.01, -12.07, 2.0], ["Al", -8.01, -10.06, 2.0], ["Al", -6.0, -10.06, 4.01], ["Al", -6.01, -12.06, 6.02], ["Al", -8.01, -10.06, 6.02], ["Al", -8.01, -12.07, 8.05], ["Al", -6.0, -10.06, 8.03], ["Al", -6.0, -4.02, -2.0], ["Al", -8.01, -10.06, 10.04], ["Al", -8.01, -8.04, -4.03], ["Al", -6.0, -14.07, 8.03], ["Al", -6.0, -8.04, -2.02], ["Al", -8.0, -6.03, -2.01], ["Al", -6.01, -6.03, 0.0], ["Al", -6.0, -8.05, 2.01], ["Al", -8.01, -6.04, 2.01], ["Al", -8.0, -8.05, 4.01], ["Al", -6.01, -6.03, 4.02], ["Al", -6.01, -8.05, 6.02], ["Al", -8.0, -6.04, 6.03], ["Al", -6.0, -6.04, 8.04], ["Al", -6.01, -8.04, 10.05], ["Al", -8.01, -18.11, 2.01], ["Al", -5.99, -2.01, 0.0], ["Al", -6.0, -4.02, 2.02], ["Al", -8.0, -2.01, 2.01], ["Al", -6.0, -14.08, -4.02], ["Al", -6.01, -16.09, -2.01], ["Al", -8.01, -14.08, -2.01], ["Al", -6.0, -18.1, 4.02], ["Al", -6.0, -12.06, -6.03], ["Al", -8.0, -10.06, -6.03], ["Al", -2.01, -14.07, 0.0], ["Al", -2.01, -16.09, 2.0], ["Al", -4.01, -14.08, 2.0], ["Al", -4.0, -16.07, 4.01], ["Al", -2.01, -14.07, 4.02], ["Al", -2.01, -16.08, 6.03], ["Al", -4.01, -14.07, 6.04], ["Al", -4.0, -12.07, -4.01], ["Al", -2.01, -10.05, -4.02], ["Al", -2.0, -12.06, -2.01], ["Al", -4.0, -10.06, -2.02], ["Al", -2.0, -10.06, 0.0], ["Al", -2.0, -12.07, 2.0], ["Al", -4.01, -10.06, 2.0], ["Al", -3.99, -12.07, 4.01], ["Al", -2.0, -10.06, 4.02], ["Al", -2.0, -12.06, 6.03], ["Al", -4.0, -10.06, 6.02], ["Al", -1.99, -10.05, 8.04], ["Al", -1.99, -4.02, -2.01], ["Al", -3.99, -10.05, 10.05], ["Al", -2.0, -6.03, -4.02], ["Al", -1.99, -8.04, -2.01], ["Al", -4.0, -6.03, -2.01], ["Al", -2.0, -6.03, 0.0], ["Al", -2.0, -8.04, 2.01], ["Al", -4.0, -6.03, 2.01], ["Al", -2.0, -6.03, 4.02], ["Al", -2.0, -8.04, 6.02], ["Al", -4.0, -6.04, 6.03], ["Al", -1.99, -6.03, 8.04], ["Al", -1.99, -8.04, 10.05], ["Al", -4.01, -18.09, 2.0], ["Al", -1.99, -2.01, 0.0], ["Al", -2.0, -4.02, 2.01], ["Al", -4.0, -2.01, 2.01], ["Al", -2.01, -14.08, -4.02], ["Al", -2.0, -4.02, 6.02], ["Al", -4.01, -14.08, -2.01], ["Al", -2.01, -18.09, 4.01], ["Al", -2.01, -12.06, -6.03], ["Al", -4.01, -10.05, -6.02], ["Al", -14.01, -14.08, -0.01], ["Al", -14.01, -16.09, 2.0], ["Al", -0.01, -14.08, 2.01], ["Al", -14.02, -14.08, 4.01], ["Al", -14.01, -16.09, 6.03], ["Al", -0.01, -14.07, 6.02], ["Al", -14.0, -10.06, -4.02], ["Al", -14.01, -12.07, -2.02], ["Al", -16.0, -10.06, -2.01], ["Al", -14.01, -10.06, -0.01], ["Al", -14.01, -12.07, 2.0], ["Al", 0.0, -10.06, 2.01], ["Al", -14.01, -10.05, 4.01], ["Al", -14.01, -12.06, 6.03], ["Al", -16.01, -10.06, 6.02], ["Al", -14.01, -10.06, 8.03], ["Al", -14.0, -4.02, -2.01], ["Al", -16.0, -10.05, 10.04], ["Al", -14.01, -6.03, -4.01], ["Al", -14.01, -8.04, -2.0], ["Al", -16.0, -6.04, -2.0], ["Al", -14.0, -6.03, 0.0], ["Al", -14.01, -8.04, 2.0], ["Al", -16.0, -6.03, 2.0], ["Al", -14.0, -6.04, 4.01], ["Al", -14.01, -8.05, 6.01], ["Al", -16.0, -6.04, 6.02], ["Al", -16.0, -8.04, 8.03], ["Al", -14.0, -6.03, 8.03], ["Al", -14.01, -8.05, 10.05], ["Al", -16.01, -18.1, 2.0], ["Al", 0.0, -4.02, 0.01], ["Al", -14.01, -2.01, 0.0], ["Al", -14.0, -4.03, 2.0], ["Al", 0.0, -2.01, 2.01], ["Al", -14.02, -14.08, -4.03], ["Al", -14.0, -4.03, 6.03], ["Al", -0.01, -14.07, -2.02], ["Al", -14.01, -18.11, 4.01], ["Al", -14.01, -12.07, -6.03], ["Al", -0.01, -10.05, -6.03]]}, "run_times": ["relaxations with the learned potential PET-MAD, and not DFT, 4 runs (208 atoms): 29 to 44 s each on 4 vCPUs (AMD EPYC, Intel Xeon).", "PBEsol relaxation, in VASP, 4 runs (208 atoms): 136 to 333 s each on 32 vCPUs (AMD EPYC, Intel Xeon).", "r²SCAN single point with optical matrix elements, in VASP, 6 runs (208 atoms): 706 to 2,366 s each on 32 vCPUs (AMD EPYC, Intel Xeon).", "PBEsol single point with optical matrix elements, in VASP, 6 runs (208 atoms): 423 to 832 s each on 32 vCPUs (AMD EPYC, Intel Xeon).", "LDA single point with optical matrix elements, in VASP, 6 runs (208 atoms): 294 to 615 s each on 32 vCPUs (AMD EPYC, Intel Xeon)."]}